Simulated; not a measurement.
{"formula": "Ge3N4", "space_group": "P6_3/m", "property": "relaxed structure and ground state", "method": {"name": "PBE+D3", "program": "dft", "in_general": "The crystal is relaxed with density functional theory in a plane-wave PAW code, using PBE+D3, with spin. That is PBE, a GGA functional, with the D3(BJ) correction for dispersion forces. DFT starts from a learned potential's guess (PET-MAD or PET-OMat) where that lies near the starting structure, and from the starting structure too where the guess goes far. A few collinear magnetic orders are tried wherever a moment survives, and the relaxation keeps the starting symmetry unless such an order lowers it. All this is at 0 K, for perfectly ordered crystals, without zero-point energy, spin–orbit coupling or a Hubbard U."}, "structure": {"cell": {"a": 8.083, "c": 3.098}, "sites": [["Ge", "6h", 0.1696, 0.4064, 0.25], ["N", "2c", "1/3", "2/3", 0.25], ["N", "6h", 0.3304, 0.3043, 0.25]], "relaxed_in": "PBE+D3", "starting_structure": "a calculated one from the Materials Project", "before_relaxation": {"space_group": "P6_3/m", "cell": {"a": 8.051, "c": 3.084}, "sites": [["Ge", "6h", 0.1709, 0.4063, 0.25], ["N", "2c", "1/3", "2/3", 0.25], ["N", "6h", 0.3304, 0.3031, 0.25]]}}, "values": {"volume_Å3_per_atom": 12.52, "density_g_per_cm3": 5.19, "formation_energy_eV_per_atom": -0.097, "band_gap_eV": 2.01, "least_direct_gap_eV": 2.01, "magnetic_order": "none"}, "notes_on_the_results": {"notes": ["Relaxed Ge₃N₄: space group P6_3/m, 14 atoms in the primitive cell, 12.52 Å³ per atom, 5.19 g/cm³", "Neighbours: Ge has 4 N (1 at 1.84, 2 at 1.85 and 1 at 1.86 Å) [GeN₄ tetrahedron, angles 104 to 114°]. N1 has 3 Ge at 1.84 Å. N2 has 3 Ge (2 at 1.85 and 1 at 1.86 Å). The shortest Ge–Ge distance is 3.10 Å.", "Formation energy: −0.097 eV per atom, from Ge (space group Fd-3m) and N₂ molecules.", "Magnetism: no moments survive from a start with parallel spins.", "Band gap (PBE+D3): 2.01 eV, direct, at Γ."]}, "run_times": {"this_calculation": ["PBE+D3 single point, 2 runs (14 atoms): 7 s (72 k-points, spin-polarised) and 7 s (300 k-points) on 4 vCPUs (AMD EPYC).", "PBE+D3 relaxation (14 atoms, 72 k-points, 6 steps): 17 s on 4 vCPUs (AMD EPYC).", "PBE+D3 single point with band energies, 2 runs (14 atoms, 72 k-points): 4 s (bands at 3 k-points) and 9 s (bands at 67 k-points) on 4 vCPUs (AMD EPYC).", "s-dftd3, D3 dispersion energies at several volumes (14 atoms): 2 s on 4 vCPUs (AMD EPYC).", "Together these used 3.1 vCPU-minutes."]}}